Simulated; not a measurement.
{"material": "amorphous Nb₀.₉Mg₀.₁O₁.₄₃N₀.₆₁ on GaN", "family": "amorphous insulators on GaN and silicon carbide", "design": {"channel": "GaN", "host": "Nb", "guest": "Mg", "share": 0.1, "nitrogen": 0.3}, "what": "one periodic stack of amorphous Nb₀.₉Mg₀.₁O₁.₄₃N₀.₆₁ and GaN(0001), with two interfaces", "formula": "Ga120Mg4Nb33H18N145O58", "method": "Quenched from the melt with the learned potential PET-MAD, and partly relaxed in r²SCAN with the channel's inner planes held. The barriers use this stack's line-up, HSE06 edges for the channel, and dielectric-dependent PBE0 edges for the vibrating glass. The channel is two mirrored halves, whose backs are capped with hydrogen and face each other across a gap.", "check_against_measurements": {"summary": "Barriers for holes were compared with 18 photoemission values from three groups, mostly of simple oxides on GaN. A change of insulator within one group's values was 0.63 eV off, against 1.03 eV for predicting no change, but among the metal oxides alone it was hardly better than predicting no change. Barriers for electrons failed the same check (1.6 eV off, no better than no change), and oxynitrides, the interface's own dipole and the other properties are unchecked.", "properties": {"barrier for holes": {"bar": "missed, with an error in a change of 0.63 eV, where 0.5 was allowed and predicting no change gives 1.03", "least_change_taken_as_resolved": "0.65 eV"}}, "failed": {"barrier for electrons": "an error in a change of 1.63 eV, against a bar of 0.50 and 1.60 for predicting no change"}}, "known_limit": "Against 12 measured cases on GaN and SiC, ten of this method's conduction edges were within about 0.8 eV, as often high as low. MgO's was about 3 eV too low, and that of an oxide of Al and Ti 1.5 eV too high. So a change in the barrier for electrons between insulators was no better than predicting none.", "caveats": ["By our own rule, a cell is partly crystallised if its cations' strongest Bragg peak is over half a perfect crystal's. Glassy ones have 0.15 to 0.4 of it, and some lie between.", "The hybrid's gaps of these glasses can miss those of real films by about 2 eV either way. Silica's is 9.9 eV against a measured 8.9 (Afanas'ev and Stesmans, 2000), and MgO's barriers on GaN are 2.3 eV for holes and 0.1 for electrons, against a measured 1.2 and 2.8 (Supardan and colleagues, 2019)."], "quench_ps": 13.8, "partly_crystallised": false, "strongest_bragg_peak_of_the_cations": 0.261, "barriers_ev": {"electrons": -0.21, "holes": 0.34}, "r2scan_gap_at_one_k_point_ev": 1.852, "largest_force_left_ev_angstrom": 0.327, "structure_from_learned_potential": {"lattice_angstrom": [[9.567, 5.524, 0.0], [-9.567, 5.524, 0.0], [0.0, 0.0, 46.362]], "sites_fractional": [["Ga", 0.0006, 0.5079, 0.605], ["Ga", 0.1703, 0.8406, 0.6054], ["Ga", 0.9952, 0.0021, 0.6073], ["Ga", 0.1691, 0.3357, 0.6053], ["Ga", 0.3317, 0.6712, 0.6044], ["Ga", 0.3353, 0.1713, 0.604], ["Ga", 0.4982, 0.5007, 0.6052], ["Ga", 0.6642, 0.8384, 0.6035], ["Ga", 0.5007, 0.006, 0.6034], ["Ga", 0.6676, 0.3394, 0.6045], ["Ga", 0.8331, 0.6723, 0.6043], ["Ga", 0.8299, 0.173, 0.609], ["N", 0.1659, 0.6722, 0.5905], ["N", 0.3336, 0.0042, 0.5901], ["N", 0.1631, 0.1655, 0.5918], ["N", 0.3339, 0.5043, 0.5916], ["N", 0.4975, 0.8367, 0.5907], ["N", 0.5014, 0.3378, 0.5903], ["N", 0.6636, 0.6698, 0.5911], ["N", 0.8325, 0.0087, 0.5921], ["N", 0.6687, 0.1735, 0.5912], ["N", 0.8347, 0.5067, 0.5906], ["N", 0.0013, 0.8388, 0.5923], ["N", 0.0004, 0.3366, 0.5934], ["Ga", 0.1663, 0.6674, 0.549], ["Ga", 0.3332, 0.0002, 0.5487], ["Ga", 0.1657, 0.1658, 0.5496], ["Ga", 0.3336, 0.5005, 0.5493], ["Ga", 0.4994, 0.8336, 0.5488], ["Ga", 0.5005, 0.3338, 0.5488], ["Ga", 0.6659, 0.6666, 0.5491], ["Ga", 0.834, 0.0023, 0.5499], ["Ga", 0.6679, 0.1679, 0.5493], ["Ga", 0.8337, 0.5009, 0.5489], ["Ga", 0.0006, 0.8345, 0.5497], ["Ga", 0.9995, 0.3331, 0.5503], ["N", 0.0, 0.5, 0.5354], ["N", 0.1667, 0.8333, 0.5354], ["N", 0.0, 0.0, 0.5354], ["N", 0.1667, 0.3333, 0.5354], ["N", 0.3333, 0.6667, 0.5354], ["N", 0.3333, 0.1667, 0.5354], ["N", 0.5, 0.5, 0.5354], ["N", 0.6667, 0.8333, 0.5354], ["N", 0.5, 0.0, 0.5354], ["N", 0.6667, 0.3333, 0.5354], ["N", 0.8333, 0.6667, 0.5354], ["N", 0.8333, 0.1667, 0.5354], ["Ga", 0.0, 0.5, 0.4931], ["Ga", 0.1667, 0.8333, 0.4931], ["Ga", 0.0, 0.0, 0.4931], ["Ga", 0.1667, 0.3333, 0.4931], ["Ga", 0.3333, 0.6667, 0.4931], ["Ga", 0.3333, 0.1667, 0.4931], ["Ga", 0.5, 0.5, 0.4931], ["Ga", 0.6667, 0.8333, 0.4931], ["Ga", 0.5, 0.0, 0.4931], ["Ga", 0.6667, 0.3333, 0.4931], ["Ga", 0.8333, 0.6667, 0.4931], ["Ga", 0.8333, 0.1667, 0.4931], ["N", 0.1667, 0.6667, 0.4793], ["N", 0.3333, 1.0, 0.4793], ["N", 0.1667, 0.1667, 0.4793], ["N", 0.3333, 0.5, 0.4793], ["N", 0.5, 0.8333, 0.4793], ["N", 0.5, 0.3333, 0.4793], ["N", 0.6667, 0.6667, 0.4793], ["N", 0.8333, 1.0, 0.4793], ["N", 0.6667, 0.1667, 0.4793], ["N", 0.8333, 0.5, 0.4793], ["N", 0.0, 0.8333, 0.4793], ["N", 1.0, 0.3333, 0.4793], ["Ga", 0.1667, 0.6667, 0.4371], ["Ga", 0.3333, 1.0, 0.4371], ["Ga", 0.1667, 0.1667, 0.4371], ["Ga", 0.3333, 0.5, 0.4371], ["Ga", 0.5, 0.8333, 0.4371], ["Ga", 0.5, 0.3333, 0.4371], ["Ga", 0.6667, 0.6667, 0.4371], ["Ga", 0.8333, 1.0, 0.4371], ["Ga", 0.6667, 0.1667, 0.4371], ["Ga", 0.8333, 0.5, 0.4371], ["Ga", 0.0, 0.8333, 0.4371], ["Ga", 1.0, 0.3333, 0.4371], ["N", 0.0, 0.5, 0.4233], ["N", 0.1667, 0.8333, 0.4233], ["N", 0.0, 0.0, 0.4233], ["N", 0.1667, 0.3333, 0.4233], ["N", 0.3333, 0.6667, 0.4233], ["N", 0.3333, 0.1667, 0.4233], ["N", 0.5, 0.5, 0.4233], ["N", 0.6667, 0.8333, 0.4233], ["N", 0.5, 0.0, 0.4233], ["N", 0.6667, 0.3333, 0.4233], ["N", 0.8333, 0.6667, 0.4233], ["N", 0.8333, 0.1667, 0.4233], ["Ga", 0.0, 0.5, 0.3811], ["Ga", 0.1667, 0.8333, 0.3811], ["Ga", 0.0, 0.0, 0.3811], ["Ga", 0.1667, 0.3333, 0.3811], ["Ga", 0.3333, 0.6667, 0.3811], ["Ga", 0.3333, 0.1667, 0.3811], ["Ga", 0.5, 0.5, 0.3811], ["Ga", 0.6667, 0.8333, 0.3811], ["Ga", 0.5, 0.0, 0.3811], ["Ga", 0.6667, 0.3333, 0.3811], ["Ga", 0.8333, 0.6667, 0.3811], ["Ga", 0.8333, 0.1667, 0.3811], ["N", 0.1667, 0.6667, 0.3673], ["N", 0.3333, 1.0, 0.3673], ["N", 0.1667, 0.1667, 0.3673], ["N", 0.3333, 0.5, 0.3673], ["N", 0.5, 0.8333, 0.3673], ["N", 0.5, 0.3333, 0.3673], ["N", 0.6667, 0.6667, 0.3673], ["N", 0.8333, 1.0, 0.3673], ["N", 0.6667, 0.1667, 0.3673], ["N", 0.8333, 0.5, 0.3673], ["N", 0.0, 0.8333, 0.3673], ["N", 1.0, 0.3333, 0.3673], ["H", 0.3333, 1.0, 0.3453], ["H", 0.1667, 0.1667, 0.3453], ["H", 0.3333, 0.5, 0.3453], ["H", 0.5, 0.8333, 0.3453], ["H", 0.6667, 0.6667, 0.3453], ["H", 0.6667, 0.1667, 0.3453], ["H", 0.8333, 0.5, 0.3453], ["H", 0.0, 0.8333, 0.3453], ["H", 1.0, 0.3333, 0.3453], ["Ga", 0.0016, 0.4969, 0.0012], ["Ga", 0.1664, 0.83, 0.0002], ["Ga", 0.0033, 1.0, 0.0005], ["Ga", 0.1725, 0.3343, 0.0006], ["Ga", 0.3346, 0.6654, 0.0006], ["Ga", 0.3331, 0.1632, 0.0009], ["Ga", 0.5024, 0.5019, 0.9984], ["Ga", 0.6669, 0.8309, 0.0016], ["Ga", 0.5037, 0.9988, 0.0017], ["Ga", 0.6715, 0.3319, 0.0002], ["Ga", 0.8355, 0.6646, 0.0002], ["Ga", 0.8369, 0.1675, 0.9996], ["N", 0.1676, 0.6647, 0.0139], ["N", 0.3336, 0.9956, 0.0141], ["N", 0.1701, 0.1655, 0.0148], ["N", 0.3383, 0.5004, 0.0142], ["N", 0.5009, 0.8316, 0.0149], ["N", 0.5023, 0.3337, 0.0123], ["N", 0.6693, 0.6653, 0.0137], ["N", 0.8345, 0.9992, 0.0136], ["N", 0.6714, 0.1675, 0.0148], ["N", 0.835, 0.4983, 0.0144], ["N", 0.0003, 0.8314, 0.0139], ["N", 0.0029, 0.3321, 0.0142], ["Ga", 0.167, 0.6666, 0.0561], ["Ga", 0.3331, 0.9992, 0.0561], ["Ga", 0.1672, 0.1666, 0.0563], ["Ga", 0.3343, 0.4999, 0.0559], ["Ga", 0.5, 0.833, 0.0565], ["Ga", 0.5004, 0.3339, 0.0553], ["Ga", 0.6669, 0.6661, 0.0559], ["Ga", 0.8337, 0.0003, 0.0558], ["Ga", 0.6679, 0.1673, 0.0564], ["Ga", 0.8334, 0.4997, 0.0562], ["Ga", 0.9999, 0.8332, 0.0559], ["Ga", 0.0003, 0.3329, 0.0561], ["N", 0.0, 0.5, 0.0698], ["N", 0.1667, 0.8333, 0.0698], ["N", 0.0, 0.0, 0.0698], ["N", 0.1667, 0.3333, 0.0698], ["N", 0.3333, 0.6667, 0.0698], ["N", 0.3333, 0.1667, 0.0698], ["N", 0.5, 0.5, 0.0698], ["N", 0.6667, 0.8333, 0.0698], ["N", 0.5, 0.0, 0.0698], ["N", 0.6667, 0.3333, 0.0698], ["N", 0.8333, 0.6667, 0.0698], ["N", 0.8333, 0.1667, 0.0698], ["Ga", 0.0, 0.5, 0.112], ["Ga", 0.1667, 0.8333, 0.112], ["Ga", 0.0, 0.0, 0.112], ["Ga", 0.1667, 0.3333, 0.112], ["Ga", 0.3333, 0.6667, 0.112], ["Ga", 0.3333, 0.1667, 0.112], ["Ga", 0.5, 0.5, 0.112], ["Ga", 0.6667, 0.8333, 0.112], ["Ga", 0.5, 0.0, 0.112], ["Ga", 0.6667, 0.3333, 0.112], ["Ga", 0.8333, 0.6667, 0.112], ["Ga", 0.8333, 0.1667, 0.112], ["N", 0.1667, 0.6667, 0.1258], ["N", 0.3333, 1.0, 0.1258], ["N", 0.1667, 0.1667, 0.1258], ["N", 0.3333, 0.5, 0.1258], ["N", 0.5, 0.8333, 0.1258], ["N", 0.5, 0.3333, 0.1258], ["N", 0.6667, 0.6667, 0.1258], ["N", 0.8333, 1.0, 0.1258], ["N", 0.6667, 0.1667, 0.1258], ["N", 0.8333, 0.5, 0.1258], ["N", 0.0, 0.8333, 0.1258], ["N", 1.0, 0.3333, 0.1258], ["Ga", 0.1667, 0.6667, 0.1681], ["Ga", 0.3333, 1.0, 0.1681], ["Ga", 0.1667, 0.1667, 0.1681], ["Ga", 0.3333, 0.5, 0.1681], ["Ga", 0.5, 0.8333, 0.1681], ["Ga", 0.5, 0.3333, 0.1681], ["Ga", 0.6667, 0.6667, 0.1681], ["Ga", 0.8333, 1.0, 0.1681], ["Ga", 0.6667, 0.1667, 0.1681], ["Ga", 0.8333, 0.5, 0.1681], ["Ga", 0.0, 0.8333, 0.1681], ["Ga", 1.0, 0.3333, 0.1681], ["N", 0.0, 0.5, 0.1819], ["N", 0.1667, 0.8333, 0.1819], ["N", 0.0, 0.0, 0.1819], ["N", 0.1667, 0.3333, 0.1819], ["N", 0.3333, 0.6667, 0.1819], ["N", 0.3333, 0.1667, 0.1819], ["N", 0.5, 0.5, 0.1819], ["N", 0.6667, 0.8333, 0.1819], ["N", 0.5, 0.0, 0.1819], ["N", 0.6667, 0.3333, 0.1819], ["N", 0.8333, 0.6667, 0.1819], ["N", 0.8333, 0.1667, 0.1819], ["Ga", 0.0, 0.5, 0.2241], ["Ga", 0.1667, 0.8333, 0.2241], ["Ga", 0.0, 0.0, 0.2241], ["Ga", 0.1667, 0.3333, 0.2241], ["Ga", 0.3333, 0.6667, 0.2241], ["Ga", 0.3333, 0.1667, 0.2241], ["Ga", 0.5, 0.5, 0.2241], ["Ga", 0.6667, 0.8333, 0.2241], ["Ga", 0.5, 0.0, 0.2241], ["Ga", 0.6667, 0.3333, 0.2241], ["Ga", 0.8333, 0.6667, 0.2241], ["Ga", 0.8333, 0.1667, 0.2241], ["N", 0.1667, 0.6667, 0.2379], ["N", 0.3333, 1.0, 0.2379], ["N", 0.1667, 0.1667, 0.2379], ["N", 0.3333, 0.5, 0.2379], ["N", 0.5, 0.8333, 0.2379], ["N", 0.5, 0.3333, 0.2379], ["N", 0.6667, 0.6667, 0.2379], ["N", 0.8333, 1.0, 0.2379], ["N", 0.6667, 0.1667, 0.2379], ["N", 0.8333, 0.5, 0.2379], ["N", 0.0, 0.8333, 0.2379], ["N", 1.0, 0.3333, 0.2379], ["H", 0.3333, 1.0, 0.2599], ["H", 0.1667, 0.1667, 0.2599], ["H", 0.3333, 0.5, 0.2599], ["H", 0.5, 0.8333, 0.2599], ["H", 0.6667, 0.6667, 0.2599], ["H", 0.6667, 0.1667, 0.2599], ["H", 0.8333, 0.5, 0.2599], ["H", 0.0, 0.8333, 0.2599], ["H", 1.0, 0.3333, 0.2599], ["O", 0.9754, 0.0027, 0.8665], ["Nb", 0.6424, 0.0553, 0.6759], ["Nb", 0.6752, 0.9943, 0.9392], ["Nb", 0.9508, 0.2527, 0.8419], ["Nb", 0.5322, 0.5974, 0.7214], ["O", 0.8036, 0.6825, 0.6438], ["O", 0.6362, 0.2276, 0.8092], ["N", 0.6547, 0.4359, 0.849], ["O", 0.4821, 0.1699, 0.7431], ["O", 0.0774, 0.4002, 0.7489], ["O", 0.5008, 0.4722, 0.6453], ["Nb", 0.7919, 0.8668, 0.6699], ["O", 0.2575, 0.1104, 0.694], ["O", 0.0084, 0.8152, 0.9125], ["Nb", 0.3216, 0.3056, 0.6708], ["Mg", 0.1642, 0.9851, 0.937], ["Nb", 0.5111, 0.9908, 0.8882], ["O", 0.3458, 0.9887, 0.8015], ["O", 0.2325, 0.6325, 0.7007], ["Nb", 0.8505, 0.9564, 0.833], ["O", 0.5241, 0.3386, 0.9195], ["N", 0.4659, 0.8869, 0.8494], ["O", 0.9887, 0.4971, 0.9607], ["N", 0.0043, 0.3305, 0.9132], ["N", 0.8178, 0.5698, 0.8063], ["Nb", 0.6106, 0.3159, 0.724], ["N", 0.2029, 0.8573, 0.6469], ["O", 0.7013, 0.6653, 0.9099], ["N", 0.3808, 0.015, 0.9103], ["O", 0.9733, 0.116, 0.7498], ["N", 0.817, 0.7624, 0.8542], ["Nb", 0.679, 0.6103, 0.8332], ["N", 0.3566, 0.1791, 0.6444], ["Nb", 0.4273, 0.6956, 0.8409], ["N", 0.1599, 0.2752, 0.7002], ["N", 0.0045, 0.5287, 0.6462], ["O", 0.1375, 0.6241, 0.9112], ["O", 0.1562, 0.9546, 0.7453], ["O", 0.5045, 0.0231, 0.6429], ["O", 0.116, 0.349, 0.8634], ["Nb", 0.0425, 0.1796, 0.939], ["O", 0.6488, 0.8269, 0.9608], ["Nb", 0.193, 0.4589, 0.7163], ["Nb", 0.0118, 0.6477, 0.9356], ["Nb", 0.0125, 0.7949, 0.7285], ["N", 0.2563, 0.2291, 0.7547], ["O", 0.3466, 0.285, 0.8672], ["N", 0.1712, 0.3154, 0.9609], ["O", 0.3824, 0.497, 0.6939], ["Nb", 0.4959, 0.1491, 0.9392], ["N", 0.8455, 0.1707, 0.9577], ["O", 0.8056, 0.9005, 0.7892], ["O", 0.2128, 0.3286, 0.6436], ["Nb", 0.7906, 0.3933, 0.8217], ["O", 0.95, 0.977, 0.6465], ["O", 0.6427, 0.811, 0.8296], ["O", 0.3049, 0.6722, 0.6437], ["Nb", 0.0418, 0.2732, 0.781], ["O", 0.6178, 0.6184, 0.7916], ["O", 0.1607, 0.1441, 0.9149], ["O", 0.2206, 0.3898, 0.7958], ["O", 0.7832, 0.071, 0.8503], ["Nb", 0.3365, 0.0228, 0.6663], ["O", 0.3517, 0.5305, 0.7454], ["Mg", 0.3393, 0.3129, 0.9078], ["Nb", 0.3775, 0.3878, 0.7752], ["O", 0.6579, 0.8541, 0.6433], ["N", 0.6763, 0.6766, 0.6914], ["O", 0.0717, 0.7445, 0.6964], ["O", 0.7865, 0.4828, 0.6939], ["O", 0.4958, 0.5713, 0.8497], ["N", 0.3583, 0.6635, 0.9603], ["O", 0.4098, 0.6885, 0.8015], ["Nb", 0.6098, 0.8041, 0.7853], ["O", 0.5163, 0.355, 0.6915], ["N", 0.672, 0.1488, 0.9112], ["N", 0.9923, 0.1351, 0.8151], ["N", 0.8391, 0.4935, 0.916], ["O", 0.3403, 0.132, 0.9611], ["O", 0.0188, 0.0124, 0.9613], ["Nb", 0.687, 0.5136, 0.9312], ["O", 0.9689, 0.649, 0.7547], ["O", 0.4538, 0.994, 0.6932], ["N", 0.9357, 0.3371, 0.8046], ["N", 0.5293, 0.8503, 0.9108], ["Nb", 0.1771, 0.4887, 0.8936], ["N", 0.7345, 0.9688, 0.6951], ["Nb", 0.1654, 0.6749, 0.6657], ["O", 0.9621, 0.9337, 0.7082], ["Nb", 0.4683, 0.2793, 0.8433], ["O", 0.8342, 0.6369, 0.9603], ["O", 0.8309, 0.9666, 0.9152], ["O", 0.3406, 0.5033, 0.9095], ["Nb", 0.4842, 0.671, 0.9367], ["O", 0.8173, 0.7435, 0.7439], ["Nb", 0.6762, 0.5238, 0.6668], ["Nb", 0.8433, 0.3152, 0.9301], ["O", 0.5982, 0.7775, 0.7443], ["N", 0.5407, 0.024, 0.9617], ["O", 0.7045, 0.3876, 0.6434], ["Nb", 0.8629, 0.3718, 0.6708], ["O", 0.8615, 0.3628, 0.856], ["N", 0.4191, 0.2939, 0.8038], ["O", 0.4966, 0.1262, 0.8555], ["O", 0.6769, 0.3266, 0.9596], ["Mg", 0.811, 0.9289, 0.7356], ["Nb", 0.8793, 0.8531, 0.8937], ["Nb", 0.5051, 0.0247, 0.8183], ["O", 0.6952, 0.2223, 0.6989], ["Mg", 0.3205, 0.0898, 0.7698], ["O", 0.7484, 0.3991, 0.754], ["Nb", 0.7723, 0.576, 0.7661], ["Nb", 0.123, 0.122, 0.7235], ["N", 0.5665, 0.472, 0.7443], ["O", 0.1355, 0.8078, 0.9601], ["O", 0.5918, 0.9662, 0.7896], ["O", 0.9996, 0.3946, 0.6957], ["O", 0.5363, 0.5375, 0.958], ["O", 0.2556, 0.6132, 0.8611], ["N", 0.7998, 0.1923, 0.65]]}, "structure_after_r2scan": {"lattice_angstrom": [[9.567, 5.524, 0.0], [-9.567, 5.524, 0.0], [0.0, 0.0, 46.362]], "sites_fractional": [["Ga", 0.0026, 0.5057, 0.6055], ["Ga", 0.1735, 0.8384, 0.6056], ["Ga", 0.9986, 0.0004, 0.6072], ["Ga", 0.1723, 0.3338, 0.6052], ["Ga", 0.3345, 0.6692, 0.6043], ["Ga", 0.3389, 0.1695, 0.6043], ["Ga", 0.5018, 0.4996, 0.6053], ["Ga", 0.6672, 0.8406, 0.6056], ["Ga", 0.5035, 0.0065, 0.6026], ["Ga", 0.6708, 0.3379, 0.6041], ["Ga", 0.8361, 0.6717, 0.6039], ["Ga", 0.8334, 0.1713, 0.6084], ["N", 0.1684, 0.6699, 0.5907], ["N", 0.3356, 0.0028, 0.5899], ["N", 0.1665, 0.1642, 0.5918], ["N", 0.337, 0.5027, 0.5917], ["N", 0.5009, 0.8362, 0.5912], ["N", 0.5043, 0.3369, 0.5903], ["N", 0.6662, 0.6718, 0.592], ["N", 0.8351, 0.0062, 0.5923], ["N", 0.6725, 0.1732, 0.5907], ["N", 0.8376, 0.5061, 0.5906], ["N", 0.0047, 0.8376, 0.5922], ["N", 0.0038, 0.3358, 0.5933], ["Ga", 0.1665, 0.6672, 0.5491], ["Ga", 0.3331, 0.0001, 0.5486], ["Ga", 0.1661, 0.1656, 0.5496], ["Ga", 0.3339, 0.5003, 0.5493], ["Ga", 0.5002, 0.8334, 0.5491], ["Ga", 0.5007, 0.3337, 0.5488], ["Ga", 0.6661, 0.6673, 0.5495], ["Ga", 0.8339, 0.0016, 0.55], ["Ga", 0.6683, 0.168, 0.549], ["Ga", 0.8342, 0.5009, 0.5489], ["Ga", 0.0013, 0.8345, 0.5497], ["Ga", 0.0, 0.3331, 0.5502], ["N", 0.0, 0.5, 0.5354], ["N", 0.1667, 0.8333, 0.5354], ["N", 0.0, 0.0, 0.5354], ["N", 0.1667, 0.3333, 0.5354], ["N", 0.3333, 0.6667, 0.5354], ["N", 0.3333, 0.1667, 0.5354], ["N", 0.5, 0.5, 0.5354], ["N", 0.6667, 0.8333, 0.5354], ["N", 0.5, 0.0, 0.5354], ["N", 0.6667, 0.3333, 0.5354], ["N", 0.8333, 0.6667, 0.5354], ["N", 0.8333, 0.1667, 0.5354], ["Ga", 0.0, 0.5, 0.4931], ["Ga", 0.1667, 0.8333, 0.4931], ["Ga", 0.0, 0.0, 0.4931], ["Ga", 0.1667, 0.3333, 0.4931], ["Ga", 0.3333, 0.6667, 0.4931], ["Ga", 0.3333, 0.1667, 0.4931], ["Ga", 0.5, 0.5, 0.4931], ["Ga", 0.6667, 0.8333, 0.4931], ["Ga", 0.5, 0.0, 0.4931], ["Ga", 0.6667, 0.3333, 0.4931], ["Ga", 0.8333, 0.6667, 0.4931], ["Ga", 0.8333, 0.1667, 0.4931], ["N", 0.1667, 0.6667, 0.4793], ["N", 0.3333, 1.0, 0.4793], ["N", 0.1667, 0.1667, 0.4793], ["N", 0.3333, 0.5, 0.4793], ["N", 0.5, 0.8333, 0.4793], ["N", 0.5, 0.3333, 0.4793], ["N", 0.6667, 0.6667, 0.4793], ["N", 0.8333, 1.0, 0.4793], ["N", 0.6667, 0.1667, 0.4793], ["N", 0.8333, 0.5, 0.4793], ["N", 0.0, 0.8333, 0.4793], ["N", 1.0, 0.3333, 0.4793], ["Ga", 0.1667, 0.6667, 0.4371], ["Ga", 0.3333, 1.0, 0.4371], ["Ga", 0.1667, 0.1667, 0.4371], ["Ga", 0.3333, 0.5, 0.4371], ["Ga", 0.5, 0.8333, 0.4371], ["Ga", 0.5, 0.3333, 0.4371], ["Ga", 0.6667, 0.6667, 0.4371], ["Ga", 0.8333, 1.0, 0.4371], ["Ga", 0.6667, 0.1667, 0.4371], ["Ga", 0.8333, 0.5, 0.4371], ["Ga", 0.0, 0.8333, 0.4371], ["Ga", 1.0, 0.3333, 0.4371], ["N", 0.0, 0.5, 0.4233], ["N", 0.1667, 0.8333, 0.4233], ["N", 0.0, 0.0, 0.4233], ["N", 0.1667, 0.3333, 0.4233], ["N", 0.3333, 0.6667, 0.4233], ["N", 0.3333, 0.1667, 0.4233], ["N", 0.5, 0.5, 0.4233], ["N", 0.6667, 0.8333, 0.4233], ["N", 0.5, 0.0, 0.4233], ["N", 0.6667, 0.3333, 0.4233], ["N", 0.8333, 0.6667, 0.4233], ["N", 0.8333, 0.1667, 0.4233], ["Ga", 0.0, 0.5, 0.3811], ["Ga", 0.1667, 0.8333, 0.3811], ["Ga", 0.0, 0.0, 0.3811], ["Ga", 0.1667, 0.3333, 0.3811], ["Ga", 0.3333, 0.6667, 0.3811], ["Ga", 0.3333, 0.1667, 0.3811], ["Ga", 0.5, 0.5, 0.3811], ["Ga", 0.6667, 0.8333, 0.3811], ["Ga", 0.5, 0.0, 0.3811], ["Ga", 0.6667, 0.3333, 0.3811], ["Ga", 0.8333, 0.6667, 0.3811], ["Ga", 0.8333, 0.1667, 0.3811], ["N", 0.1667, 0.6667, 0.3673], ["N", 0.3333, 1.0, 0.3673], ["N", 0.1667, 0.1667, 0.3673], ["N", 0.3333, 0.5, 0.3673], ["N", 0.5, 0.8333, 0.3673], ["N", 0.5, 0.3333, 0.3673], ["N", 0.6667, 0.6667, 0.3673], ["N", 0.8333, 1.0, 0.3673], ["N", 0.6667, 0.1667, 0.3673], ["N", 0.8333, 0.5, 0.3673], ["N", 0.0, 0.8333, 0.3673], ["N", 1.0, 0.3333, 0.3673], ["H", 0.3333, 1.0, 0.3453], ["H", 0.1667, 0.1667, 0.3453], ["H", 0.3333, 0.5, 0.3453], ["H", 0.5, 0.8333, 0.3453], ["H", 0.6667, 0.6667, 0.3453], ["H", 0.6667, 0.1667, 0.3453], ["H", 0.8333, 0.5, 0.3453], ["H", 0.0, 0.8333, 0.3453], ["H", 1.0, 0.3333, 0.3453], ["Ga", 0.9965, 0.4948, 0.0006], ["Ga", 0.1609, 0.8274, 0.9991], ["Ga", 0.9984, 0.9984, 1.0], ["Ga", 0.167, 0.3319, 0.0004], ["Ga", 0.3301, 0.6629, 0.0004], ["Ga", 0.3282, 0.1602, 0.0008], ["Ga", 0.4982, 0.4993, 0.9986], ["Ga", 0.6622, 0.8285, 0.0018], ["Ga", 0.4986, 0.9964, 0.0013], ["Ga", 0.6658, 0.3293, 0.9997], ["Ga", 0.8304, 0.6618, 0.9992], ["Ga", 0.8318, 0.1653, 0.9992], ["N", 0.163, 0.6628, 0.0134], ["N", 0.3283, 0.9925, 0.0139], ["N", 0.1656, 0.1634, 0.0146], ["N", 0.3341, 0.4979, 0.0141], ["N", 0.4964, 0.8293, 0.0149], ["N", 0.4977, 0.331, 0.0123], ["N", 0.6657, 0.6632, 0.0135], ["N", 0.8303, 0.9975, 0.0135], ["N", 0.6666, 0.1657, 0.0145], ["N", 0.8302, 0.4962, 0.0139], ["N", 0.9957, 0.8293, 0.0133], ["N", 0.9979, 0.3306, 0.0141], ["Ga", 0.1663, 0.6665, 0.0558], ["Ga", 0.3324, 0.9986, 0.0559], ["Ga", 0.1665, 0.1664, 0.0561], ["Ga", 0.3338, 0.4997, 0.0559], ["Ga", 0.4993, 0.8328, 0.0564], ["Ga", 0.4999, 0.3335, 0.0553], ["Ga", 0.6668, 0.6659, 0.0558], ["Ga", 0.8333, 0.0003, 0.0557], ["Ga", 0.6674, 0.1671, 0.0561], ["Ga", 0.8328, 0.4995, 0.0558], ["Ga", 0.9993, 0.8328, 0.0555], ["Ga", 0.9995, 0.3329, 0.0559], ["N", 0.0, 0.5, 0.0698], ["N", 0.1667, 0.8333, 0.0698], ["N", 0.0, 0.0, 0.0698], ["N", 0.1667, 0.3333, 0.0698], ["N", 0.3333, 0.6667, 0.0698], ["N", 0.3333, 0.1667, 0.0698], ["N", 0.5, 0.5, 0.0698], ["N", 0.6667, 0.8333, 0.0698], ["N", 0.5, 0.0, 0.0698], ["N", 0.6667, 0.3333, 0.0698], ["N", 0.8333, 0.6667, 0.0698], ["N", 0.8333, 0.1667, 0.0698], ["Ga", 0.0, 0.5, 0.112], ["Ga", 0.1667, 0.8333, 0.112], ["Ga", 0.0, 0.0, 0.112], ["Ga", 0.1667, 0.3333, 0.112], ["Ga", 0.3333, 0.6667, 0.112], ["Ga", 0.3333, 0.1667, 0.112], ["Ga", 0.5, 0.5, 0.112], ["Ga", 0.6667, 0.8333, 0.112], ["Ga", 0.5, 0.0, 0.112], ["Ga", 0.6667, 0.3333, 0.112], ["Ga", 0.8333, 0.6667, 0.112], ["Ga", 0.8333, 0.1667, 0.112], ["N", 0.1667, 0.6667, 0.1258], ["N", 0.3333, 1.0, 0.1258], ["N", 0.1667, 0.1667, 0.1258], ["N", 0.3333, 0.5, 0.1258], ["N", 0.5, 0.8333, 0.1258], ["N", 0.5, 0.3333, 0.1258], ["N", 0.6667, 0.6667, 0.1258], ["N", 0.8333, 1.0, 0.1258], ["N", 0.6667, 0.1667, 0.1258], ["N", 0.8333, 0.5, 0.1258], ["N", 0.0, 0.8333, 0.1258], ["N", 1.0, 0.3333, 0.1258], ["Ga", 0.1667, 0.6667, 0.1681], ["Ga", 0.3333, 1.0, 0.1681], ["Ga", 0.1667, 0.1667, 0.1681], ["Ga", 0.3333, 0.5, 0.1681], ["Ga", 0.5, 0.8333, 0.1681], ["Ga", 0.5, 0.3333, 0.1681], ["Ga", 0.6667, 0.6667, 0.1681], ["Ga", 0.8333, 1.0, 0.1681], ["Ga", 0.6667, 0.1667, 0.1681], ["Ga", 0.8333, 0.5, 0.1681], ["Ga", 0.0, 0.8333, 0.1681], ["Ga", 1.0, 0.3333, 0.1681], ["N", 0.0, 0.5, 0.1819], ["N", 0.1667, 0.8333, 0.1819], ["N", 0.0, 0.0, 0.1819], ["N", 0.1667, 0.3333, 0.1819], ["N", 0.3333, 0.6667, 0.1819], ["N", 0.3333, 0.1667, 0.1819], ["N", 0.5, 0.5, 0.1819], ["N", 0.6667, 0.8333, 0.1819], ["N", 0.5, 0.0, 0.1819], ["N", 0.6667, 0.3333, 0.1819], ["N", 0.8333, 0.6667, 0.1819], ["N", 0.8333, 0.1667, 0.1819], ["Ga", 0.0, 0.5, 0.2241], ["Ga", 0.1667, 0.8333, 0.2241], ["Ga", 0.0, 0.0, 0.2241], ["Ga", 0.1667, 0.3333, 0.2241], ["Ga", 0.3333, 0.6667, 0.2241], ["Ga", 0.3333, 0.1667, 0.2241], ["Ga", 0.5, 0.5, 0.2241], ["Ga", 0.6667, 0.8333, 0.2241], ["Ga", 0.5, 0.0, 0.2241], ["Ga", 0.6667, 0.3333, 0.2241], ["Ga", 0.8333, 0.6667, 0.2241], ["Ga", 0.8333, 0.1667, 0.2241], ["N", 0.1667, 0.6667, 0.2379], ["N", 0.3333, 1.0, 0.2379], ["N", 0.1667, 0.1667, 0.2379], ["N", 0.3333, 0.5, 0.2379], ["N", 0.5, 0.8333, 0.2379], ["N", 0.5, 0.3333, 0.2379], ["N", 0.6667, 0.6667, 0.2379], ["N", 0.8333, 1.0, 0.2379], ["N", 0.6667, 0.1667, 0.2379], ["N", 0.8333, 0.5, 0.2379], ["N", 0.0, 0.8333, 0.2379], ["N", 1.0, 0.3333, 0.2379], ["H", 0.3333, 1.0, 0.2599], ["H", 0.1667, 0.1667, 0.2599], ["H", 0.3333, 0.5, 0.2599], ["H", 0.5, 0.8333, 0.2599], ["H", 0.6667, 0.6667, 0.2599], ["H", 0.6667, 0.1667, 0.2599], ["H", 0.8333, 0.5, 0.2599], ["H", 0.0, 0.8333, 0.2599], ["H", 1.0, 0.3333, 0.2599], ["O", 0.9391, 0.9868, 0.8643], ["Nb", 0.6495, 0.0316, 0.6739], ["Nb", 0.6596, 0.9797, 0.9391], ["Nb", 0.9563, 0.2258, 0.8384], ["Nb", 0.5361, 0.5659, 0.7187], ["O", 0.8112, 0.6771, 0.6436], ["O", 0.6515, 0.2105, 0.8086], ["N", 0.6311, 0.4212, 0.8517], ["O", 0.4834, 0.1574, 0.7417], ["O", 0.0883, 0.3745, 0.7496], ["O", 0.51, 0.4669, 0.645], ["Nb", 0.8081, 0.8658, 0.6721], ["O", 0.2747, 0.1009, 0.6953], ["O", 0.9912, 0.8097, 0.9109], ["Nb", 0.3251, 0.2951, 0.6701], ["Mg", 0.1489, 0.9805, 0.9356], ["Nb", 0.4956, 0.9794, 0.8884], ["O", 0.3773, 0.0051, 0.8055], ["O", 0.2303, 0.6124, 0.7012], ["Nb", 0.8182, 0.9206, 0.8287], ["O", 0.5075, 0.3303, 0.9179], ["N", 0.4438, 0.8634, 0.8508], ["O", 0.979, 0.4933, 0.9601], ["N", 0.9858, 0.3189, 0.9116], ["N", 0.7977, 0.5408, 0.8034], ["Nb", 0.6193, 0.3014, 0.7238], ["N", 0.2106, 0.8493, 0.6465], ["O", 0.6844, 0.6549, 0.909], ["N", 0.366, 0.0065, 0.9097], ["O", 0.9795, 0.0875, 0.7488], ["N", 0.7851, 0.7431, 0.8517], ["Nb", 0.6525, 0.5758, 0.8319], ["N", 0.3604, 0.1691, 0.6446], ["Nb", 0.397, 0.6746, 0.8387], ["N", 0.1646, 0.2574, 0.6997], ["N", 0.0093, 0.5198, 0.6469], ["O", 0.1188, 0.613, 0.9095], ["O", 0.1721, 0.9454, 0.7476], ["O", 0.5113, 0.0258, 0.6418], ["O", 0.1089, 0.3244, 0.8639], ["Nb", 0.0333, 0.1776, 0.9381], ["O", 0.6378, 0.8197, 0.9614], ["Nb", 0.1982, 0.4412, 0.7163], ["Nb", 0.9979, 0.6402, 0.9348], ["Nb", 0.0352, 0.7879, 0.7292], ["N", 0.248, 0.2203, 0.757], ["O", 0.3386, 0.231, 0.8616], ["N", 0.1527, 0.3117, 0.961], ["O", 0.3805, 0.4881, 0.6916], ["Nb", 0.4806, 0.1399, 0.9388], ["N", 0.8322, 0.1641, 0.9573], ["O", 0.7808, 0.8646, 0.7867], ["O", 0.2195, 0.3222, 0.6432], ["Nb", 0.8203, 0.3722, 0.8146], ["O", 0.9578, 0.9732, 0.6464], ["O", 0.6136, 0.8074, 0.8259], ["O", 0.313, 0.6649, 0.6438], ["Nb", 0.0722, 0.2382, 0.7788], ["O", 0.5598, 0.5852, 0.7932], ["O", 0.1543, 0.1458, 0.9138], ["O", 0.2408, 0.379, 0.7988], ["O", 0.7659, 0.059, 0.8412], ["Nb", 0.346, 0.01, 0.6663], ["O", 0.3646, 0.5139, 0.7442], ["Mg", 0.3285, 0.3008, 0.8991], ["Nb", 0.3938, 0.3893, 0.7781], ["O", 0.6681, 0.8708, 0.646], ["N", 0.6877, 0.6726, 0.6915], ["O", 0.1026, 0.7522, 0.6964], ["O", 0.7926, 0.4738, 0.6938], ["O", 0.4783, 0.5666, 0.8491], ["N", 0.3457, 0.6535, 0.9603], ["O", 0.3819, 0.6838, 0.799], ["Nb", 0.5767, 0.7727, 0.7815], ["O", 0.5235, 0.3685, 0.6936], ["N", 0.6564, 0.1372, 0.9114], ["N", 0.9923, 0.1063, 0.8123], ["N", 0.824, 0.484, 0.915], ["O", 0.3281, 0.1247, 0.9611], ["O", 0.0084, 0.0101, 0.9607], ["Nb", 0.6716, 0.502, 0.9301], ["O", 0.9914, 0.6265, 0.7515], ["O", 0.4613, 0.9648, 0.6913], ["N", 0.9565, 0.3195, 0.8018], ["N", 0.5176, 0.8406, 0.9121], ["Nb", 0.1568, 0.4747, 0.8921], ["N", 0.7549, 0.9681, 0.6969], ["Nb", 0.1725, 0.6635, 0.6659], ["O", 0.975, 0.9163, 0.7077], ["Nb", 0.4785, 0.2453, 0.8402], ["O", 0.8222, 0.6297, 0.9593], ["O", 0.8161, 0.955, 0.9151], ["O", 0.3241, 0.4935, 0.9075], ["Nb", 0.4668, 0.6548, 0.9365], ["O", 0.8436, 0.7325, 0.7455], ["Nb", 0.6858, 0.5174, 0.6659], ["Nb", 0.827, 0.3032, 0.9295], ["O", 0.6019, 0.7486, 0.7417], ["N", 0.5236, 0.013, 0.9611], ["O", 0.7095, 0.3796, 0.6431], ["Nb", 0.8656, 0.3567, 0.6714], ["O", 0.8639, 0.3446, 0.8511], ["N", 0.4428, 0.2841, 0.801], ["O", 0.537, 0.1177, 0.8557], ["O", 0.6613, 0.3196, 0.9589], ["Mg", 0.8154, 0.8994, 0.738], ["Nb", 0.856, 0.8398, 0.8924], ["Nb", 0.5276, 0.0011, 0.8187], ["O", 0.6877, 0.2072, 0.6958], ["Mg", 0.336, 0.0902, 0.7716], ["O", 0.7651, 0.3698, 0.7521], ["Nb", 0.7965, 0.554, 0.7627], ["Nb", 0.1373, 0.1084, 0.7235], ["N", 0.5925, 0.4638, 0.7449], ["O", 0.1228, 0.8014, 0.9591], ["O", 0.5836, 0.9486, 0.783], ["O", 0.0006, 0.374, 0.6959], ["O", 0.5243, 0.5294, 0.9582], ["O", 0.2215, 0.5875, 0.8577], ["N", 0.8067, 0.1832, 0.6494]]}, "definitions": "The barrier for holes is the channel's valence edge less the insulator's, and that for electrons is the insulator's conduction edge less the channel's. By our own rule, the glass's valence edge passes over one filled level for every 20 anions, which in oxides usually puts it 0.2 to 0.7 eV under the highest, and with nitrogen can put it further. Its conduction edge passes over up to as many empty levels that are spread over fewer than ten atoms.", "run_times": ["r²SCAN and HSE06 on the channel's crystal (4 atoms): 11 s on 16 vCPUs (Intel Xeon).", "melt, quench and vibrations of the glass with PET-MAD, 6 runs (104 atoms): 1,866 to 2,511 s each on 4 vCPUs (AMD EPYC).", "r²SCAN relaxation of the glass in the DFT code, 6 runs (104 atoms): 157 to 691 s each on 16 vCPUs (AMD EPYC, Intel Xeon).", "levels of the glass in the DFT code, once with HSE06 and twice with dielectric-dependent PBE0, 6 runs (104 atoms): 271 to 419 s each on 16 vCPUs (AMD EPYC, Intel Xeon).", "melt and quench of the insulator on the channel with PET-MAD, 10 runs (288 atoms): 889 to 1,727 s each on 16 vCPUs (AMD EPYC, Intel Xeon).", "r²SCAN relaxation of the stack in the DFT code, 10 runs (378 atoms): 453 to 1,367 s each on 16 vCPUs (AMD EPYC, Intel Xeon)."]}